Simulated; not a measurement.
{"formula": "C23H40N2O5", "space_group": "P1", "property": "Bader charges", "method": {"name": "r²SCAN+rVV10, with Bader's analysis of the density", "program": "our DFT code", "known_error": "In our tests on over 100 crystals, our DFT code's and VASP's mean charges of an element differed by 0.01 e in the median, and by about 0.3 e at most, in perchlorates, where our DFT code's match a calculation with all the electrons."}, "notes": ["Sites are numbered by element in the order of the structure's list, and are given only where an element's atoms differ by 0.05 e or more.", "A Bader charge is not an oxidation state: in a salt it's usually smaller, and in an alloy it also counts how the atoms share the space.", "Our own script averages the atoms' charges, and gives any maximum of the density on a bond between two like atoms of a non-metal or metalloid to those atoms.", "The remaining notes are on the crystal's structure and ground state.", "In a crystal of molecules, the gap in r²SCAN+rVV10 was typically 35 to 45% narrower than by G₀W₀ in our tests."], "caution": "The crystal's structure or ground state is in some doubt; see the notes after the results.", "values": {"mean_charges_e": {"C": 0.3, "H": 0.05, "O": -1.22, "N": -1.3}, "charges_of_unlike_sites_e": {"C1": 0.07, "C2": -0.06, "C3": 0.42, "C4": 0.4, "C5": 0.08, "C6": -0.06, "C7": 1.5, "C8": 0.01, "C9": -0.02, "C10": -0.03, "C11": 0.0, "C12": -0.02, "C13": -0.02, "C14": 0.44, "C15": 0.46, "C16": -0.01, "C17": 1.62, "C18": 2.16, "C19": -0.03, "C20": -0.03, "C21": -0.02, "C22": -0.06, "C23": 0.01, "H1": 0.01, "H2": -0.01, "H3": 0.01, "H4": 0.5, "H5": 0.03, "H6": 0.02, "H7": 0.08, "H8": 0.01, "H9": 0.01, "H10": 0.04, "H11": 0.02, "H12": 0.0, "H13": 0.04, "H14": 0.07, "H15": 0.01, "H16": 0.02, "H17": -0.01, "H18": 0.0, "H19": 0.06, "H20": 0.01, "H21": 0.0, "H22": 0.03, "H23": 0.03, "H24": 0.01, "H25": 0.02, "H26": 0.04, "H27": 0.0, "H28": 0.08, "H29": 0.0, "H30": 0.0, "H31": 0.0, "H32": 0.02, "H33": 0.49, "H34": 0.02, "H35": 0.07, "H36": 0.05, "H37": 0.0, "H38": -0.02, "H39": 0.0, "H40": 0.08, "O1": -1.27, "O2": -1.29, "O3": -1.14, "O4": -1.15, "O5": -1.23}, "mean_basin_volumes_Å3": {"C": 8.5, "H": 6.7, "O": 16.5, "N": 13.6}}, "structure": {"cell": {"a": 4.979, "b": 9.464, "c": 13.382, "alpha": 73.79, "beta": 86.24, "gamma": 80.28}, "sites": [["C", "1a", 0, 0, 0], ["C", "1a", -0.0032, 0.2609, 0.5389], ["C", "1a", 0.0059, 0.4509, 0.3665], ["C", "1a", 0.0347, 0.9952, 0.8054], ["C", "1a", 0.0322, 0.458, 0.1716], ["C", "1a", 0.1278, 0.3548, 0.4671], ["C", "1a", 0.1273, 0.1651, 0.6358], ["C", "1a", 0.1839, 0.4249, 0.2733], ["C", "1a", 0.2356, 0.4346, 0.0852], ["C", "1a", 0.2975, 0.9294, 0.0188], ["C", "1a", 0.2089, 0.5168, 0.6812], ["C", "1a", 0.3662, 0.8653, 0.5001], ["C", "1a", 0.3551, 0.9803, 0.3042], ["C", "1a", 0.3727, 0.5152, 0.7723], ["C", "1a", 0.5254, 0.9298, 0.4017], ["C", "1a", 0.6566, 0.0565, 0.4156], ["C", "1a", 0.6617, 0.6658, 0.8131], ["C", "1a", 0.7319, 0.6855, 0.3814], ["C", "1a", 0.7581, 0.8108, 0.7759], ["C", "1a", 0.8689, 0.6147, 0.1398], ["C", "1a", 0.9109, 0.1051, 0.0683], ["C", "1a", 0.9255, 0.8514, 0.833], ["C", "1a", 0.9492, 0.0847, 0.886], ["H", "1a", 0.0364, 0.1935, 0.0517], ["H", "1a", 0.002, 0.6972, 0.1358], ["H", "1a", 0.0584, 0.1807, 0.8648], ["H", "1a", 0.1481, 0.648, 0.3711], ["H", "1a", 0.1298, 0.448, 0.0134], ["H", "1a", 0.0549, 0.6165, 0.6611], ["H", "1a", 0.2578, 0.97, 0.8033], ["H", "1a", 0.1976, 0.0731, 0.3102], ["H", "1a", 0.2396, 0.9566, 0.5242], ["H", "1a", 0.2356, 0.79, 0.4891], ["H", "1a", 0.1062, 0.4192, 0.701], ["H", "1a", 0.2836, 0.3087, 0.2928], ["H", "1a", 0.2547, 0.8915, 0.2946], ["H", "1a", 0.3355, 0.3655, 0.4808], ["H", "1a", 0.333, 0.8759, 0.1014], ["H", "1a", 0.3475, 0.4926, 0.2622], ["H", "1a", 0.3584, 0.3237, 0.1067], ["H", "1a", 0.3649, 0.845, 0.977], ["H", "1a", 0.2468, 0.5127, 0.8425], ["H", "1a", 0.3762, 0.5159, 0.0689], ["H", "1a", 0.4285, 0.0152, 0.9934], ["H", "1a", 0.3389, 0.5138, 0.6127], ["H", "1a", 0.5055, 0.8055, 0.5631], ["H", "1a", 0.4822, 1.0187, 0.2355], ["H", "1a", 0.4994, 0.1409, 0.4341], ["H", "1a", 0.5383, 0.4206, 0.7902], ["H", "1a", 0.6991, 0.1585, 0.0547], ["H", "1a", 0.6844, 0.882, 0.7012], ["H", "1a", 0.7317, 0.1294, 0.8757], ["H", "1a", 0.7665, 0.1074, 0.345], ["H", "1a", 0.7024, 0.6317, 0.1947], ["H", "1a", 0.7985, 0.0154, 0.4798], ["H", "1a", 0.7521, 0.1117, 0.6864], ["H", "1a", 0.7819, 0.6356, 0.0633], ["H", "1a", 0.7864, 0.2518, 0.5285], ["H", "1a", 0.8012, 0.4267, 0.3607], ["H", "1a", 0.8738, 0.9115, 0.0216], ["H", "1a", 0.889, 0.3778, 0.1828], ["H", "1a", 0.9305, 0.045, 0.1508], ["H", "1a", 0.9885, 0.7736, 0.9073], ["O", "1a", 0.3723, 0.1547, 0.6534], ["O", "1a", 0.5134, 0.6398, 0.3865], ["O", "1a", 0.4898, 0.6513, 0.7446], ["O", "1a", 0.7632, 0.8215, 0.3867], ["O", "1a", 0.7247, 0.5709, 0.8937], ["N", "1a", 0.9544, 0.088, 0.7029], ["N", "1a", 0.9749, 0.6062, 0.3676]], "relaxed_in": "r²SCAN+rVV10", "starting_structure": "a measured one from the Crystallography Open Database"}, "ground_state": {"method": "r²SCAN+rVV10", "program": "our DFT code", "energy_above_hull_meV_per_atom": 114, "magnetic_order": "none"}, "notes_on_the_results": {"notes": ["The basins leave out 4% of the cell, where the density is under 0.001 electrons per bohr³.", "The remaining notes are on the crystal's structure and ground state.", "The crystal's relaxation moved far from the starting structure.", "Its volume ends 5% smaller than in the measured structure from which it began. The calculation leaves out thermal and zero-point expansion."]}, "run_times": {"this_property": ["Our DFT code, r²SCAN+rVV10 single point with Bader charges (70 atoms, 80 k-points): 50 s on 16 vCPUs (AMD EPYC)."]}}